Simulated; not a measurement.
{"formula": "Sc4CoNi2Cu", "space_group": "R-3m", "property": "magnetic moments under pressure", "method": {"name": "r²SCAN, from cells of slightly less and more volume with the shape and atoms relaxed, at 0 K", "program": "dft", "known_error": "In our tests of r²SCAN on three strongly magnetic metals, the net moment's fall with pressure was within 12% of the measured one in two of them, but three times too small in YFe₂, and in 29 crystals whose d ln m/d ln V was 1 or more, another meta-GGA found no magnetic order in half, and typically differed by a factor of two in the rest."}, "notes": ["The remaining notes are on the crystal's structure and ground state.", "r²SCAN puts the magnetic metals Cr, Fe and Co too low in energy beside many of their compounds, so one that has been made can seem unstable, most of all where that element is among its competing phases.", "r²SCAN can give a metal moments that are too large, or that the real one lacks, and can choose the wrong order."], "structure": {"cell": {"a": 4.48, "c": 22.004}, "sites": [["Sc", "6c", 0, 0, 0.1229], ["Sc", "6c", 0, 0, 0.3733], ["Co", "3a", 0, 0, 0], ["Ni", "6c", 0, 0, 0.2508], ["Cu", "3b", 0, 0, 0.5]], "relaxed_in": "r²SCAN", "starting_structure": "a calculated one from the Alexandria database"}, "values": {"log_moment_slope_with_log_volume": 2.41, "hydrostatic_bulk_modulus_GPa": 104}, "ground_state": {"method": "r²SCAN", "program": "dft", "energy_above_hull_meV_per_atom": 12, "magnetic_order": "antiferromagnetic"}, "notes_on_the_results": {"notes": ["With 2% less and more volume (steps of 0.02 in ln V), and the shape and atoms relaxed, in the same magnetic order, the pressure changes by +2.17 and −2.00 GPa, which is a bulk modulus of 104 GPa. Each 1% of volume changes a by 0.33% and c by 0.33%.", "The integral of the spin density's size, which is 0.45 μB per atom, changes by −4.90% when squeezed and by +4.72% when stretched, so d ln m/d ln V is 2.41."]}, "run_times": {"this_property": ["r²SCAN relaxation in a fixed cell, 5 runs (16 atoms, 432 k-points, spin-polarised): from 36 s (1 step) to 82 s (4 steps) on 16 vCPUs (Intel Xeon), summing to 5.3 min."]}}